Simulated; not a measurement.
{"formula": "RuIr5", "space_group": "Cmmm", "property": "orbital make-up of the electronic states", "method": {"name": "r²SCAN, with Löwdin's projections of the states", "program": "our DFT code", "known_error": "In our tests on 61 crystals, our DFT code and VASP agreed within 0.05 eV on a centre and 1 point on a share nine times in ten, but another choice of orbitals often changes a share by 10 to 60% of itself, and typically moves a centre by 0.1 eV, or by 0.3 for an early metal's d and 0.7 for a metal's p."}, "notes": ["Our DFT code projects the states on free atoms' orbitals, made orthogonal by Löwdin's method, and our own script averages over energy, so counts and shares are approximate.", "A shell's centre is the mean energy of the middle 80% of its filled states, over all its element's atoms, and its marks are the means around their 10% and 90% points. Its count includes its share of the bonds, so a formally empty shell has one too.", "Energies are from the Fermi level, and states are counted down to −12 eV. A shell may have gaps between its marks, so its centre is a mean and needn't be a level. Weight in a distant band can pull a mark far out, and the centre too.", "Densities of states are of both spins, and are converged to about 5%, except beside narrow peaks and in dips. Those at the Fermi level are averaged over about 0.1 eV, so beside a steep edge they take in its tail.", "The rest of the states lies in shells that aren't named, such as most elements' outer s, or in no orbital, as between the atoms. Most metals' empty p shells aren't projected on, so their neighbours' counts and shares take in part of that weight.", "These states are calculated without spin–orbit coupling, which would split Ir 5d."], "structure": {"cell": {"a": 3.831, "b": 11.502, "c": 3.832}, "sites": [["Ru", "2a", 0, 0, 0], ["Ir", "2c", 0.5, 0, 0.5], ["Ir", "4i", 0, 0.3355, 0], ["Ir", "4j", 0, 0.166, 0.5]], "relaxed_in": "r²SCAN", "starting_structure": "a calculated one from the Alexandria database"}, "values": {"filled_shells": {"Ru 4d": {"electrons_per_atom": 7.2, "centre_eV": -3.4, "lower_mark_eV": -6.7, "upper_mark_eV": -0.7}, "Ir 5d": {"electrons_per_atom": 7.8, "centre_eV": -3.97, "lower_mark_eV": -6.9, "upper_mark_eV": -1.0}}, "states_at_the_fermi_level_per_eV_per_atom": 0.76, "mean_states_per_eV_per_atom_in_ranges_from_the_fermi_level": {"−1.5 to 0 eV": 0.9, "−0.3 to 0 eV": 0.83, "0 to 0.3 eV": 0.86, "0 to 1.5 eV": 1.12}, "shares_at_the_fermi_level_percent": {"Ir 5d": 75, "Ru 4d": 20, "the rest": 5}, "states_at_the_fermi_level_per_eV_per_atom_of_its_element": {"Ru 4d": 0.9, "Ir 5d": 0.68}}, "ground_state": {"method": "r²SCAN", "program": "our DFT code", "energy_above_hull_meV_per_atom": 0, "magnetic_order": "none"}, "notes_on_the_results": {"notes": ["Within 1.5 eV of the Fermi level the density of states, per eV and atom and averaged over about 0.1 eV, is highest (1.56) at +1.00 eV. It stays above half of that from +0.03 to +1.43 eV. Within 1.5 eV of the Fermi level it is lowest (0.71) at the upper end of that range."]}, "run_times": {"this_property": ["Our DFT code, r²SCAN single point with density of states (6 atoms, 900 k-points, 5,508-point k-mesh for the density of states): 20 s on 16 vCPUs (AMD EPYC)."]}}